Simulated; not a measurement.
{"formula": "Na2BePH", "space_group": "P2_1/m", "property": "relaxed structure and formation energy", "method": {"name": "r²SCAN", "program": "dft", "known_error": "On compounds other than oxides and halides in our tests, it missed measured formation enthalpies by 0.06 eV per atom and volumes by 1.6% on average. Its competing phases and elements may have used any of our builds. Put on one zero, their energies agreed within 0.13 meV per atom in nine of ten, but about one magnetic run in fifty ended in another state."}, "notes": ["A learned potential took the relaxation's first steps, and DFT finished it. No distortion of lower symmetry was looked for, except any that an order of spins or orbitals brings, so the crystal may be unstable against one.", "The hull is built from a list of measured and predicted phases of these elements, in the same method. Most of those were relaxed by a learned potential and then loosely by DFT, which in a few left the potential's cell as it was.", "The formation energy leaves out zero-point energy, which matters with so much hydrogen.", "A label such as Na1 counts that element's sites, in the structure's order.", "The formation energy is relative to bcc Na, hcp Be, black P (measured enthalpies usually start from red P or else from white P, which lies higher) and H₂ molecules.", "Our list of phases has no other structure of this formula, so none was compared.", "The gap in r²SCAN is typically 20 to 30% too narrow, by our tests."], "structure": {"cell": {"a": 5.847, "b": 3.672, "c": 8.123, "beta": 109.74}, "sites": [["Na", "2e", 0.1817, 0.25, 0.4077], ["Na", "2e", 0.2246, 0.25, 0.9515], ["Be", "2e", 0.5483, 0.25, 0.7575], ["P", "2e", 0.6374, 0.25, 0.2861], ["H", "2e", 0.8142, 0.25, 0.8342]], "relaxed_in": "r²SCAN", "before_relaxation": {"source": "a calculated one from the Alexandria database", "space_group": "P2_1/m", "cell": {"a": 5.848, "b": 3.677, "c": 8.216, "beta": 109.97}, "sites": [["Na", "2e", 0.1832, 0.25, 0.4083], ["Na", "2e", 0.2255, 0.25, 0.9513], ["Be", "2e", 0.5482, 0.25, 0.7583], ["P", "2e", 0.638, 0.25, 0.2861], ["H", "2e", 0.8146, 0.25, 0.8343]]}}, "values": {"formation_energy_eV_per_atom": -0.436, "energy_above_hull_meV_per_atom": 32, "cohesive_energy_eV_per_atom": 2.77, "band_gap_eV": 2.14, "gap_is_direct": false, "least_direct_gap_eV": 2.35, "density_g_per_cm3": 1.76, "volume_Å3_per_atom": 16.42, "magnetic_order": "none", "dimensions_of_bonding": 3, "is_polar": false, "nearest_neighbours_Å": {"Be–H": 1.47, "Be–P": 2.1, "Na–H": 2.26}, "neighbours": {"Na1": "2 H at 2.70 Å, 3 Be (1 at 2.92 and 2 at 3.02 Å) and 4 P (2 at 2.98, 1 at 3.00 and 1 at 3.14 Å)", "Na2": "3 H (1 at 2.26 and 2 at 2.59 Å), 3 Be (1 at 2.84 and 2 at 2.93 Å) and 3 P (1 at 2.96 and 2 at 2.97 Å)", "Be": "1 H at 1.47 Å and 2 P at 2.10 Å (P–Be–P 122°) [BeHP₂ trigonal plane]", "P": "2 Be at 2.10 Å (122° apart) and 7 Na at 2.96 to 3.14 Å", "H": "1 Be at 1.47 Å and 5 Na (1 at 2.26, 2 at 2.59 and 2 at 2.70 Å)"}, "shortest_distances_of_other_pairs_Å": {"Na–Na": 3.51, "Be–Be": 3.67}, "lowest_mixture_of_other_formulas": [{"formula": "NaBeP", "space_group": "P6_3/mmc", "share_of_atoms": 0.6, "formation_energy_eV_per_atom": -0.588, "structure_is_by_analogy": true}, {"formula": "NaH", "space_group": "Fm-3m", "share_of_atoms": 0.4, "formation_energy_eV_per_atom": -0.288, "structure_is_from": "the Materials Project"}], "energy_above_that_mixture_meV_per_atom": 32}, "notes_on_the_results": {"notes": ["Through its 4 P and 2 H, Na1 shares a face with 1 Na, edges with 9 Na and 3 Be, and corners with 11 Na (Na–H/P–Na 131 to 175°) and 4 Be. Through its 3 P and 3 H, Na2 shares a face with 1 Na, edges with 9 Na and 3 Be, and corners with 9 Na (Na–H/P–Na 131 to 175°) and 3 Be. Through its 2 P and 1 H, Be shares edges with 6 Na, and corners with 7 Na and 2 Be (Be–P–Be 122°).", "No moments survive from a start with parallel spins.", "The band gap is indirect, from a point near k = (0.42, 0.02, −0.63) to the zone-boundary point k = (0, 0.5, 0.5). The least direct gap lies at a point near k = (0, 0.49, 0.49). Here k is in the reciprocal axes of the conventional cell."]}, "run_times": {"relaxation_and_ground_state": ["The learned potential PET-MAD, first guess at the structure, which DFT may not use (10 atoms): 18 s on 4 vCPUs (AMD EPYC).", "r²SCAN single point, 2 runs (10 atoms): 9 s (60 k-points, spin-polarised) and 11 s (240 k-points) on 4 vCPUs (Intel Xeon).", "r²SCAN relaxation (10 atoms, 60 k-points, 7 steps): 13 s on 4 vCPUs (Intel Xeon).", "r²SCAN single point with band energies, 5 runs (10 atoms, 60 k-points): from 6 s (bands at 15 k-points) to 12 s (bands at 121 k-points) on 4 vCPUs (Intel Xeon), summing to 49 s.", "Together these used 6.7 vCPU-minutes."]}}